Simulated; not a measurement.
{"formula": "Ni2SiO4", "space_group": "Fd-3m", "property": "the elastic constants, and the bulk, shear and Young's moduli", "method": {"name": "small strains, starting from the crystal as relaxed in r²SCAN", "program": "VASP 6.6.1", "run_in": "r²SCAN", "as_run": ["VASP strained the relaxed crystal, in r²SCAN."], "in_general": "The cell is strained slightly along each independent direction, its atoms are relaxed, and the elastic constants are read from the stresses, in the ground state's own method and magnetic order. The moduli are Hill's means for a dense polycrystal at 0 K. They say how a perfect crystal gives at first, and nothing of when it yields or breaks. Our DFT code, VASP or ABINIT gives the forces and stresses, and our own scripts fit the constants to them. Outside our DFT code they also relax the atoms, and they correct VASP's stress for its cutoff."}, "notes": ["VASP strained the relaxed crystal, in r²SCAN."], "structure": {"origin_choice": 2, "cell": {"a": 8.042}, "sites": [["Ni", "16c", 0, 0, 0], ["Si", "8b", 0.375, 0.375, 0.375], ["O", "32e", 0.2561, 0.2561, 0.2561]], "relaxed_in": "r²SCAN", "starting_structure": "a measured one from the Crystallography Open Database"}, "values": {"bulk_modulus_in_GPa": 230, "shear_modulus_in_GPa": 108, "Young's_modulus_in_GPa": 279}, "notes_on_the_results": {"notes": ["Elastic constants in GPa (atoms relaxed under strains of about 1%, averaged over magnetic domains): C₁₁ = 380, C₁₂ = 155, C₄₄ = 105.", "A polycrystal, by Hill's mean: bulk modulus 230 GPa, shear modulus 108 GPa, Young's modulus 279 GPa, Poisson's ratio 0.30."]}, "run_times": {"this_calculation": ["The learned potential PET-OMat, finite-difference Hessian to precondition DFT's relaxation, 5 runs (28 atoms): 11 to 14 s each on 4 vCPUs (AMD EPYC), summing to 65 s.", "VASP, r²SCAN relaxation in a fixed cell for the elastic constants, 4 runs (28 atoms, 108 k-points, spin-polarised, 3 steps): 25 to 43 min each on 32 vCPUs, summing to 2.2 h.", "VASP, r²SCAN relaxation in a fixed cell for the elastic constants (28 atoms, 108 k-points, spin-polarised, 2 steps): 20 min on 16 vCPUs (AMD EPYC).", "Together these used 75 vCPU-hours."]}}